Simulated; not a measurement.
{"formula": "Cs2Ag2TiS4", "space_group": "P4_2/mcm", "property": "relaxed structure and ground state", "method": {"name": "r²SCAN-L", "program": "VASP 6.6.1", "in_general": "The crystal is relaxed with density functional theory in VASP, a plane-wave PAW code, using r²SCAN-L, a meta-GGA functional that takes the density's Laplacian in place of the orbitals' kinetic energy, with spin. DFT starts from a learned potential's guess (PET-MAD or PET-OMat) where that lies near the starting structure, and from the starting structure too where the guess goes far. A few collinear magnetic orders are tried wherever a moment survives, and the relaxation keeps the starting symmetry unless such an order lowers it. All this is at 0 K, for perfectly ordered crystals, without zero-point energy, spin–orbit coupling, a Hubbard U or long-range dispersion forces. VASP gives the energies, forces and stresses, and our own optimiser moves the atoms and the cell, with the stress corrected for the finite cutoff. With moments it converges badly in VASP at these settings. In our tests on 16 small magnets a tenth of its runs failed, and only four crystals had a result after four or more hours on 16 CPUs. Four elements that it doesn't take here converged in it to energies that seem too low by over 0.1 eV per atom, and a compound could do the same.", "caveats": ["In our tests this functional took one or more elements, which it isn't run on, to energies that seem too low by over 0.1 eV per atom. A compound could do the same."]}, "values": {"volume_Å3_per_atom": 28.16, "density_g_per_cm3": 4.31, "formation_energy_eV_per_atom": -1.158, "band_gap_eV": 1.72, "least_direct_gap_eV": 1.95, "magnetic_order": "none"}, "structure": {"cell": {"a": 6.077, "c": 13.727}, "sites": [["Cs", "4i", 0.2697, 0.2697, 0], ["Ag", "4e", 0, 0.5, 0.25], ["Ti", "2b", 0, 0, 0.25], ["S", "8o", 0.2128, 0.2128, 0.351]], "relaxed_in": "r²SCAN-L", "starting_structure": "a measured one from the Crystallography Open Database", "before_relaxation": {"space_group": "P4_2/mcm", "cell": {"a": 6.024, "c": 13.566}, "sites": [["Cs", "4i", 0.2714, 0.2714, 0], ["Ag", "4e", 0, 0.5, 0.25], ["Ti", "2b", 0, 0, 0.25], ["S", "8o", 0.2148, 0.2148, 0.3519]]}}, "measured": ["Measured at 153 K: a = 6.024 Å and c = 13.566 Å (Huang and Ibers, Inorganic Chemistry, 2001; COD 4319682). The relaxed volume is 3.0% larger. In the measured cell, the relaxed fractional coordinates put every atom within 0.03 Å of its measured place."], "notes_on_the_results": {"notes": ["Relaxed Cs₂Ag₂TiS₄: space group P4_2/mcm, 18 atoms in the primitive cell, 28.16 Å³ per atom, 4.31 g/cm³", "Neighbours: Cs has 8 S (4 at 3.59 and 4 at 3.77 Å) [CsS₈ cube]. Ag has 4 S at 2.58 Å and 2 Ti at 3.04 Å [AgS₄ tetrahedron, angles 95 to 120°]. Ti has 4 S at 2.29 Å and 4 Ag at 3.04 Å [TiS₄ tetrahedron]. S has 1 Ti at 2.29 Å, 2 Ag at 2.58 Å and 4 Cs (2 at 3.59 and 2 at 3.77 Å). The shortest Cs–Cs distance is 3.96 Å.", "Formation energy: −1.158 eV per atom, from bcc Cs (space group Im-3m), fcc Ag (space group Fm-3m), hcp Ti (space group P6_3/mmc) and orthorhombic S₈ (space group Fddd).", "Magnetism: no moments survive from a start with parallel spins.", "Band gap (r²SCAN-L): 1.72 eV, indirect, from M to Γ. The least direct gap is 1.95 eV, at M."]}, "run_times": {"this_calculation": ["VASP, r²SCAN-L single point (18 atoms, 18 k-points, spin-polarised, light settings): 19 min on 4 vCPUs (AMD EPYC).", "VASP, r²SCAN-L single point (18 atoms, 75 k-points): 9.2 min on 16 vCPUs (AMD EPYC).", "The learned potential PET-OMat, finite-difference Hessian to precondition DFT's relaxation (18 atoms): 10 s on 4 vCPUs (AMD EPYC).", "VASP, r²SCAN-L relaxation (18 atoms, 18 k-points, 3 steps): 29 min on 16 vCPUs (AMD EPYC).", "VASP, r²SCAN-L single point with band energies (18 atoms, 18 k-points, bands at 41 k-points): 12 min on 16 vCPUs (AMD EPYC).", "Together these used 15 vCPU-hours."]}}